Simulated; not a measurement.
{"material": "a (001) superlattice of rock-salt MgO and ZnO, with 2 and 1 planes of cations in turn, stress-free", "wanted": "its permittivity, soft modes and gap, as a capacitor's dielectric", "series": ["a (001) superlattice of rock-salt MgO and another oxide, with 2 and 1 planes of cations in turn, stress-free: that oxide changes", "a (001) superlattice of rock-salt MgO and ZnO, stress-free: the number of planes of each changes", "a (hkl) superlattice of rock-salt MgO and ZnO, with 2 and 1 planes of cations in turn, stress-free: the layers' plane changes"], "method": "Plane-wave PAW DFT in VASP 6.6.1 (a patched build, r10), at 0 K and without spin, in a neutral periodic cell, Mg₈Zn₄O₁₂. It has a cutoff of 600 eV, mostly the GW potentials, a correction for Pulay stress, and 9 k-points, moved a quarter of a step off Γ. The learned potential PET-MAD searched for distortions from 34 shaken starts, and PBEsol relaxed its lowest minimum. Each functional relaxed the atoms and the lattice itself, and went on downhill wherever a vibration at Γ was unstable, alone or with a strain, whose stiffness was taken from the learned potential. So only distortions with this cell's period were tried. Force constants are by central differences: along all 69 directions in PBEsol, and along the soft and polar ones (12 in r²SCAN+rVV10 and 10 in the LDA) in the others, with PBEsol's between the rest. Optical permittivities and Born charges are by perturbation theory, which VASP doesn't have for meta-GGAs. So each permittivity that is labelled r²SCAN+rVV10 has that functional's structure and forces, but PBEsol's optical part and Born charges on that structure. For fields of 1 MV/cm, the atoms are relaxed at fixed strain under the field's forces on their zero-field Born charges, with the symmetry that the field leaves. Gaps are on a finer mesh through Γ. A hybrid's is for the r²SCAN+rVV10 structure, as PBEsol's gap there plus the hybrid's change from it on a coarse mesh. The dielectric-dependent hybrid is PBE0 with its share of exact exchange set to 1 over PBEsol's mean optical permittivity there. In r²SCAN+rVV10 the force on an atom of Zn has a numerical ripple as it crosses the real-space grid. That was measured by sliding the whole crystal rigidly, at one k-point, and taken off the force constants, though some of it remains in the structure and in the values in a field. ", "definitions": "Permittivities are relative and at fixed strain, for one domain with classical ions at 0 K, and have no part from moving walls, hopping defects or carriers. a, b and c are the conventional axes of the ideal rock-salt structure, as this cell deforms them. Where it shears them, values along a, b and c are along the three perpendicular directions that lie nearest to them. A mean is a third of the trace. A numerical range is for every force constant being 0.1 eV/Å² stiffer or softer, and a permittivity is given as over a value where a direction that carries a dipole is too flat to resolve. The permittivity between two fields is the change in electric displacement over the change in field, each applied to the relaxed cell. An axis's soft mode is the lowest transverse vibration that gives at least a tenth of the ions' permittivity along it, or else the one that gives most. Where several give about a tenth, a slight change in the forces can change which that is. A negative frequency is an imaginary one. A polar distortion is one that allows a polarisation which the ions on their ideal sites wouldn't, and may be only a dopant's off-centring. Shifts are from the nearest ideal sites, less the anions' mean shift. Their polarisation has no part from the electrons, and includes that of the atoms that move around a dopant or vacancy, which isn't ferroelectricity. Space groups hold within 0.012 Å, and coordinations are Hoppe's effective ones. A cell's framework is the bonds of the cations on Mg's sites, up to 1.3 times each one's mean length. The cell counts as its phase while it keeps most of the ideal framework's bonds, gains few others, and keeps roughly its shape, so it may be tilted, distorted, or rebuilt around a dopant.", "known_errors": ["Against measurements, where the first method is judged by marks that were set beforehand. In these checks alone, a cell with any polar distortion counts as having a 1/ε of 0, since none of the measured crystals is ferroelectric.", "1/ε of rock-salt oxides at room temperature, in r²SCAN+rVV10, PBEsol and the LDA: 4 values are off by a mean 20%, 32% and 29%, or with signs −18%, −32% and −27% (mark 20%). That passes.", "1/ε between undoped oxides or their axes, in r²SCAN+rVV10, PBEsol and the LDA: 20 changes are off by 23%, 24% and 26% of their mean size (mark 50%); the sign is right in 20, 20 and 20 of 20 (mark 80%). That passes. Scored again afterwards, with each polar cell's own permittivity: 20 changes are off by 24%, 26% and 26% of their mean size; the sign is right in 20, 19 and 20 of 20.", "The permittivity in a field has no check against measurements for such oxides.", "Undoped oxides' soft modes at room temperature, in r²SCAN+rVV10, PBEsol and the LDA: 11 values are off by a mean 17%, 27% and 15%, or with signs −14%, −27% and −9% (mark 15%). That misses.", "Undoped oxides' lattice constants at room temperature, in r²SCAN+rVV10, PBEsol and the LDA: 12 values are off by a mean 0.2%, 0.3% and 1.2%, or with signs −0.2%, −0.3% and −1.2% (mark 0.5%). That passes.", "Undoped oxides' optical permittivity, which for the first method is PBEsol's on its structure, in r²SCAN+rVV10, PBEsol and the LDA: 7 values are off by a mean 15%, 16% and 15%, or with signs 15%, 16% and 15% (mark 10%). That misses.", "Undoped oxides' gaps, mostly optical ones, in HSE06, the dielectric-dependent hybrid, r²SCAN+rVV10, PBEsol and the LDA: 18 values are off by a mean 8%, 6%, 29%, 42% and 40%, or with signs −2.6%, 3.0%, −29%, −42% and −40% (mark 10%); 11 changes are off by 38%, 20%, 38%, 48% and 43% of their mean size (mark 50%); the sign is right in 10, 11, 10, 9 and 10 of 11 (mark 80%). That passes.", "No superlattice has a check against measurements.", "Measured films of about Mg₁₃Be₃O₁₆ have a permittivity of 18 (Lee and others), nearly twice MgO's, which this method misses: r²SCAN+rVV10 gives about 9.6, against MgO's 9.5.", "A finer k-mesh moved a soft mode's force constant by up to 0.1 eV/Å² in rutile, anatase and SrTiO₃, which is about 3% of a permittivity of 100, and 30% of one of 1,000. Equivalent axes can differ by as much. Four cases were repeated whole on finer meshes, which moved their gaps by under 1%.", "In the first 63 repeats in Quantum ESPRESSO, with other potentials, PBEsol's 1/ε differed by a median 3%. Soft crystals differed more: KTaO₃'s permittivity was about 330 here and 2,500 there, and BaO's 109 and 75.", "The learned potential slightly favours polar forms. Of the first 135 cells that were searched again from another seed, two ended lower, by 1 and 4 meV per formula unit. "], "static_permittivity_normal_to_the_layers": {"r²SCAN+rVV10": 12.3, "PBEsol": 13.3, "LDA": 12.3}, "static_permittivity_along_a_b_c": {"r²SCAN+rVV10": [12.9, 12.9, 12.3], "PBEsol": [14.2, 14.2, 13.3], "LDA": [13.2, 13.2, 12.3]}, "mean_static_permittivity": {"r²SCAN+rVV10": 12.7, "PBEsol": 13.9, "LDA": 12.9}, "optical_permittivity_along_a_b_c": {"PBEsol on the r²SCAN+rVV10 structure": [3.85, 3.85, 3.75], "PBEsol": [3.88, 3.88, 3.78], "LDA": [3.78, 3.78, 3.67]}, "normal to the layers": {"static_permittivity's_numerical_range": {"r²SCAN+rVV10": [12.2, 12.4], "PBEsol": [13.2, 13.4], "LDA": [12.2, 12.4]}, "permittivity_between_fields_of_±1_MV_per_cm": {"r²SCAN+rVV10": 12.3, "PBEsol": 13.3, "LDA": 12.3}, "polarisation_gained_in_each_field_uC_per_cm2": {"r²SCAN+rVV10": [1.0, 1.0], "PBEsol": [1.09, 1.09], "LDA": [1.0, 1.0]}, "energy_stored_in_each_field_J_per_cm3": {"r²SCAN+rVV10": [0.5, 0.5], "PBEsol": [0.55, 0.55], "LDA": [0.5, 0.5]}}, "soft_mode_along_a_b_c_per_cm": {"r²SCAN+rVV10": [353, 353, 262], "PBEsol": [161, 161, 247], "LDA": [339, 339, 259]}, "its_share_of_the_ions'_permittivity": {"r²SCAN+rVV10": [0.81, 0.81, 0.35], "PBEsol": [0.11, 0.11, 0.38], "LDA": [0.64, 0.64, 0.37]}, "the_cell's_lowest_and_highest_optical_vibration_per_cm": {"PBEsol": [101, 638]}, "gap_eV": {"r²SCAN+rVV10": 3.16, "PBEsol": 2.36, "LDA": 2.61, "HSE06": 4.37, "dielectric-dependent hybrid": 5.23}, "dielectric-dependent_hybrid's_share_of_exact_exchange": 0.262, "space_group": {"r²SCAN+rVV10": "I4/mmm", "PBEsol": "I4/mmm", "LDA": "I4/mmm"}, "a_b_c_A": {"r²SCAN+rVV10": [4.216, 4.216, 4.209], "PBEsol": [4.235, 4.235, 4.224], "LDA": [4.185, 4.185, 4.175]}, "angles_deg": {"r²SCAN+rVV10": [90.0, 90.0, 90.0], "PBEsol": [90.0, 90.0, 90.0], "LDA": [90.0, 90.0, 90.0]}, "volume_per_formula_unit_A3": {"r²SCAN+rVV10": 18.7, "PBEsol": 18.93, "LDA": 18.28}, "mean_polar_shift_of_Mg_along_a_b_c_A": {"r²SCAN+rVV10": [0.0, 0.0, 0.0], "PBEsol": [0.0, 0.0, 0.0], "LDA": [0.0, 0.0, 0.0]}, "what_explains_them_in_r²SCAN+rVV10": {"by_element": {"Mg": {"mean_bond_A": 2.103, "shortest_bond_A": 2.093, "coordination": 6.0, "largest_shift_A": 0.01, "mean_PBEsol_born_charge_along_a_b_c_e": [1.98, 1.98, 2.07]}, "Zn": {"mean_bond_A": 2.114, "shortest_bond_A": 2.108, "coordination": 6.0, "largest_shift_A": 0.0, "mean_PBEsol_born_charge_along_a_b_c_e": [2.36, 2.36, 2.17]}, "O": {"largest_shift_A": 0.02, "mean_PBEsol_born_charge_along_a_b_c_e": [-2.11, -2.11, -2.1]}}, "framework's_bonds": {"ideal": 72, "lost": 0, "new": 0}, "valence_edge": {"over_the_mean_potential_at_the_oxygen_cores_eV": 122.5, "elements'_shares": {"O": 0.67, "Zn": 0.33}}, "conduction_edge": {"over_the_mean_potential_at_the_oxygen_cores_eV": 125.66, "elements'_shares": {"Zn": 0.46, "O": 0.41, "Mg": 0.12}}}, "changes": {"from": "rock-salt MgO, stress-free", "1000 over the mean static permittivity": {"r²SCAN+rVV10": -27.0, "PBEsol": -27.2, "LDA": -28.9, "methods_agree_on_the_sign": "yes"}, "the gap, in eV": {"r²SCAN+rVV10": -2.59, "PBEsol": -2.29, "LDA": -2.43, "HSE06": -2.29, "dielectric-dependent hybrid": -2.88, "methods_agree_on_the_sign": "yes"}}, "r²SCAN+rVV10_structure": {"cell_A": [[4.216, 0.0, 0.0], [0.0, 4.216, 0.0], [0.0, 0.0, 12.626]], "fractional_positions": {"Mg": "0.0000 0.0000 0.9991; 0.0000 0.5000 0.1675; 0.5000 0.0000 0.1675; 0.5000 0.5000 0.9991; 0.0000 0.5000 0.4991; 0.5000 0.0000 0.4991; 0.0000 0.0000 0.6675; 0.5000 0.5000 0.6675", "Zn": "0.0000 0.0000 0.3333; 0.5000 0.5000 0.3333; 0.0000 0.5000 0.8333; 0.5000 0.0000 0.8333", "O": "0.5000 0.5000 0.1650; 0.5000 0.0000 0.0017; 0.0000 0.5000 0.0017; 0.0000 0.0000 0.1650; 0.5000 0.5000 0.5017; 0.5000 0.0000 0.3333; 0.0000 0.5000 0.3333; 0.0000 0.0000 0.5017; 0.5000 0.5000 0.8333; 0.5000 0.0000 0.6650; 0.0000 0.5000 0.6650; 0.0000 0.0000 0.8333"}}, "run_times": ["a search with the learned potential PET-MAD, 3 runs (8 to 24 atoms): 26 to 43 s each on 16 vCPUs (AMD EPYC, Intel Xeon).", "PBEsol relaxation in VASP, 6 runs (8 to 24 atoms): 9 to 94 s each on 16 vCPUs (AMD EPYC, Intel Xeon).", "PBEsol forces on displaced atoms in VASP, 2 runs (16 to 24 atoms): 86 to 513 s each on 16 vCPUs (AMD EPYC).", "r²SCAN+rVV10 relaxation in VASP, 3 runs (8 to 24 atoms): 81 to 818 s each on 16 vCPUs (AMD EPYC, Intel Xeon).", "PBEsol permittivity and Born charges by perturbation theory in VASP, 3 runs (16 to 24 atoms): 111 to 294 s each on 16 vCPUs (AMD EPYC, Intel Xeon).", "r²SCAN+rVV10 forces on displaced atoms in VASP, 3 runs (16 to 24 atoms): 383 to 1,519 s each on 16 vCPUs (AMD EPYC, Intel Xeon).", "r²SCAN+rVV10 forces on a crystal that slides across the grid in VASP (24 atoms): 288 s on 16 vCPUs (AMD EPYC).", "r²SCAN+rVV10 relaxation under constant forces in VASP (24 atoms): 371 s on 16 vCPUs (Intel Xeon).", "r²SCAN+rVV10 levels on a fine mesh in VASP (24 atoms): 292 s on 16 vCPUs (Intel Xeon).", "PBEsol relaxation under constant forces in VASP (24 atoms): 68 s on 16 vCPUs (Intel Xeon).", "PBEsol levels on a fine mesh in VASP, 4 runs (8 to 24 atoms): 38 to 243 s each on 16 vCPUs (AMD EPYC, Intel Xeon).", "LDA relaxation in VASP, 3 runs (8 to 24 atoms): 22 to 162 s each on 16 vCPUs (AMD EPYC, Intel Xeon).", "LDA forces on displaced atoms in VASP, 2 runs (16 to 24 atoms): 42 to 198 s each on 16 vCPUs (AMD EPYC).", "LDA permittivity and Born charges by perturbation theory in VASP (24 atoms): 256 s on 16 vCPUs (AMD EPYC).", "LDA relaxation under constant forces in VASP (24 atoms): 83 s on 16 vCPUs (Intel Xeon).", "LDA levels on a fine mesh in VASP (24 atoms): 91 s on 16 vCPUs (Intel Xeon).", "HSE06 single point in VASP, 3 runs (8 to 24 atoms): 93 to 210 s each on 32 vCPUs (AMD EPYC, Intel Xeon).", "dielectric-dependent hybrid single point in VASP (24 atoms): 242 s on 32 vCPUs (Intel Xeon)."]}